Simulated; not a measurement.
{"formula": "Cs2KPuO5", "space_group": "Immm", "property": "magnetic ground state among collinear orders", "method": {"name": "r²SCAN", "program": "dft", "known_error": "On compounds of Ce, Yb and the actinides in our tests, it told rightly whether a magnet has a net moment or is an antiferromagnet in 29 of 41, and gave moments to 30 of 43 that have no magnetic order."}, "notes": ["The moments are spins alone, and a site's is that within a sphere whose radius is about 0.4 of its atom's shortest bond.", "A label such as O2 counts that element's sites, in the structure's order.", "The values with spin–orbit coupling rest on a further run, with no atom moved and the spins started along c. All the others leave it out. A small change in an actinide's spin doesn't show that the coupling matters little.", "A partly filled 5f shell has several states in r²SCAN, and a calculation can end in one that is up to 0.1 eV per atom above the lowest, with another gap and another ranking of the magnetic orders.", "The moments on plutonium are the spins alone, without the orbital moment, which opposes the spin and is usually as large or larger. The real moments on plutonium, and their order, may be quite different, or they may vanish.", "r²SCAN puts the filled 5f levels of plutonium too high and the empty ones too low, so the real gap may be much wider than r²SCAN's, as it was by 1.5 to 2 eV in our tests of three dioxides.", "With spin–orbit coupling a gap in r²SCAN is usually too narrow, so it needn't be nearer the real one than the gap without."], "caution": "Some of these results are doubtful; see the notes after them.", "values": {"magnetic_order": "antiferromagnetic", "kind_of_order_is_decided_in_this_method": true, "net_moment_μB_per_formula_unit": 0.0, "site_moments_μB": {"Pu": [1.09, -1.09], "O2": [0.06, -0.06]}, "with_spin_orbit": {"sizes_of_spin_moments_μB": {"Pu": 1.03}}, "without_it_on_the_same_k_points": {"sizes_of_spin_moments_μB": {"Pu": 1.09}}, "list_of_orders": [{"order": "the ground state's order (spins opposed in all of the Pu–Pu pairs at 4.33 Å, all at 6.29 Å and half at 7.87 Å)", "energy_meV_per_magnetic_atom": -8.6}, {"order": "spins opposed in all of the Pu–Pu pairs at 4.33 Å, none at 6.29 Å and half at 7.87 Å", "energy_meV_per_magnetic_atom": -8.6}, {"order": "parallel spins", "energy_meV_per_magnetic_atom": 0}, {"order": "spins opposed in none of the Pu–Pu pairs at 4.33 Å, all at 6.29 Å and half at 7.87 Å", "energy_meV_per_magnetic_atom": 0.1}]}, "structure": {"cell": {"a": 4.327, "b": 6.291, "c": 13.759}, "sites": [["Cs", "4i", 0, 0, 0.2768], ["K", "2b", 0, 0.5, 0.5], ["Pu", "2d", 0.5, 0, 0.5], ["O", "2c", 0.5, 0.5, 0], ["O", "8l", 0, 0.2834, 0.0997]], "relaxed_in": "r²SCAN", "starting_structure": "a calculated one from the Alexandria database"}, "ground_state": {"method": "r²SCAN", "program": "dft", "energy_above_hull_meV_per_atom": 9}, "notes_on_the_results": {"notes": ["By their coarse meshes of k-points, the list's energies can be several meV off.", "Spins are opposed in all of the Pu–Pu pairs at 4.33 Å. The spins form alternating (110) layers, 3.6 Å apart. The pairs that O bridges at over 140° are Pu–O–Pu at 4.33 Å (180°), all opposed.", "This is the lowest state found from six collinear starts. The list's distances and energies, per Pu, are from rougher runs with fewer k-points, on the structure relaxed from parallel spins. With the full k-points, and relaxed only where that promised a gain, this state lies 8.6 meV per Pu below parallel spins. Relaxing this order promised next to no gain, so its structure is the one to which the parallel start relaxed. The list leaves out further states, from +0.2 up."]}}